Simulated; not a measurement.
{"material": "GaSe on HfSeS", "family": "stacked monolayers of unlike semiconductors", "design": {"first": "HfSeS", "second": "GaSe"}, "what": "The band offsets of one monolayer on another. The barrier for an electron is the second sheet's conduction edge less the first's, and for a hole the first's valence edge less the second's. Where a sheet's two faces are of different elements, the one named last faces the other sheet. A polar sheet's free structure may be given either way up. No sheet's stability was tested. Structures are Cartesian, in Å.", "method": "Each free sheet is relaxed in r²SCAN+rVV10 within its structure type, after a rough relaxation in PBEsol. Its band edges against the vacuum are HSE06's, with r²SCAN's shift by spin–orbit coupling. A slightly strained common cell, relaxed in r²SCAN+rVV10, adds the dipole that joining makes. It stands for a twisted or incommensurate stack, on which the spacing and binding depend. The sheets' mixing of states and screening of each other are left out, as are excitons, and an alloy is one ordered cell. All is in VASP, without spin polarisation.", "check_against_measurements": {"summary": "No barrier for electrons was scored against a measurement in this family. Five between dichalcogenides of Mo, W or Pt were missed by 0.07 eV on average (Baranowski 2017, Li 2021, Catanzaro 2023, Zhao 2024, Zhang 2025). The one that was found for another sheet, from MoS₂ into BN, is converted from two measurements for holes that disagree (Xing 2020, Huberich 2026), and the calculation is 1.3 eV under their mean. The barrier for holes failed its check, mostly through doubtful measurements that it missed by up to 2.8 eV, as from WSe₂ into SnS₂ (Zribi 2019). It was 0.4 to 0.5 eV too small into BN from three dichalcogenides (Ulstrup 2019, Sushko 2020, Magorrian 2022), and 0.4 too large from MoSe₂ into PbI₂ (Xiao 2020). From WS₂ into GaS it is 0.97 eV, against 0.58 for stoichiometric GaS and 0.92 for a sulphur-poor film (Lu 2021). The least change below is a guess from those misses. No binding energy was checked.", "properties": {"barrier for electrons": {"bar": "unchecked", "least_change_taken_as_resolved": "0.6 eV"}}, "failed": {"barrier for holes": "an error in a change of 1.12 eV, against a bar of 0.35 and 1.07 for predicting no change, mostly through three doubtful measurements among nine"}}, "caution": "Some of these results are doubtful; see the notes after them.", "first": {"name": "HfSeS", "formula": "HfSeS", "structure_type": "octahedra, like CdI₂", "edges_against_the_facing_vacuum_eV": {"r2SCAN": {"valence": -6.076, "conduction": -4.917}, "HSE06": {"valence": -6.325, "conduction": -4.769}, "HSE06_with_spin_orbit_shift": {"valence": -6.178, "conduction": -4.767}}, "edges_in_this_cell's_zone": ["Γ", "M"], "gap_eV": 1.411, "least_direct_gap_eV": 2.289, "vacuum_rise_from_far_to_facing_side_eV": -0.069, "before_relaxing": {"symbols": ["S", "Hf", "Se"], "cell": [[3.6465, 0.0, 0.0], [-1.82325, 3.157962, 0.0], [0.0, 0.0, 17.129279]], "positions": [[-0.0, 2.105308, 7.0], [0.0, 0.0, 8.438812], [1.82325, 1.052654, 10.129279]]}, "relaxed": {"symbols": ["S", "Hf", "Se"], "cell": [[3.689182, 0.0, 0.0], [-1.844591, 3.194925, 0.0], [0.0, 0.0, 16.992775]], "positions": [[-0.0, 2.12995, 7.0], [-0.0, 0.0, 8.385896], [1.844591, 1.064975, 9.992775]]}}, "second": {"name": "GaSe", "formula": "GaSe", "structure_type": "like GaSe, with pairs of bonded cations", "edges_against_the_facing_vacuum_eV": {"r2SCAN": {"valence": -6.069, "conduction": -3.491}, "HSE06": {"valence": -6.356, "conduction": -3.353}, "HSE06_with_spin_orbit_shift": {"valence": -6.333, "conduction": -3.35}}, "edges_in_this_cell's_zone": ["0.28 Å⁻¹ from Γ", "Γ"], "gap_eV": 2.983, "least_direct_gap_eV": 3.05, "vacuum_rise_from_far_to_facing_side_eV": 0.0, "before_relaxing": {"symbols": ["Se", "Ga", "Ga", "Se"], "cell": [[3.7268, 0.0, 0.0], [-1.8634, 3.227503, 0.0], [0.0, 0.0, 18.655148]], "positions": [[0.0, 2.151669, 7.0], [0.0, 0.0, 8.107574], [0.0, 0.0, 10.547574], [0.0, 2.151669, 11.655148]]}, "relaxed": {"symbols": ["Se", "Ga", "Ga", "Se"], "cell": [[3.751026, 0.0, 0.0], [-1.875513, 3.248484, 0.0], [0.0, 0.0, 18.760122]], "positions": [[-0.0, 2.165656, 7.0], [-0.0, 0.0, 8.164081], [-0.0, 0.0, 10.596041], [-0.0, 2.165656, 11.760122]]}}, "alignment": "type I, with both carriers lowest in HfSeS", "barriers_from_first_into_second_eV": {"electron": 1.365, "hole": 0.207}, "stack": {"principal_strains": [[0.0084, 0.0084], [-0.0082, -0.0082]], "spacing_A": 3.467, "rigid_binding_meV_per_A2": 12.88, "rise_of_second_sheet_by_the_dipole_eV": -0.052, "before_relaxing": {"symbols": ["S", "Hf", "Se", "S", "Hf", "Se", "S", "Hf", "Se", "S", "Hf", "Se", "S", "Hf", "Se", "S", "Hf", "Se", "S", "Hf", "Se", "Se", "Ga", "Ga", "Se", "Se", "Ga", "Ga", "Se", "Se", "Ga", "Ga", "Se", "Se", "Ga", "Ga", "Se", "Se", "Ga", "Ga", "Se", "Se", "Ga", "Ga", "Se", "Se", "Ga", "Ga", "Se"], "cell": [[9.84281, 0.0, 0.0], [4.921405, 8.524124, 0.0], [0.0, 0.0, 25.091897]], "positions": [[9.84281, 5.682749, 9.992775], [8.436694, 7.306392, 8.606879], [7.733636, 5.276838, 7.0], [3.515289, 4.465017, 9.992775], [11.951984, 6.08866, 8.606879], [11.248926, 4.059106, 7.0], [7.030579, 3.247285, 9.992775], [5.624463, 4.870928, 8.606879], [4.921405, 2.841375, 7.0], [10.545868, 2.029553, 9.992775], [9.139752, 3.653196, 8.606879], [8.436694, 1.623643, 7.0], [4.218347, 0.811821, 9.992775], [2.812231, 2.435464, 8.606879], [2.109174, 0.405911, 7.0], [12.655042, 8.118213, 9.992775], [6.327521, 1.217732, 8.606879], [10.545868, 7.712302, 7.0], [6.327521, 6.900481, 9.992775], [0.0, 0.0, 8.606879], [4.218347, 6.49457, 7.0], [12.261984, 5.446838, 18.091897], [11.558926, 7.476392, 16.927816], [11.558926, 7.476392, 14.495856], [12.261984, 5.446838, 13.331775], [8.746694, 4.229106, 18.091897], [8.043637, 6.25866, 16.927816], [8.043637, 6.25866, 14.495856], [8.746694, 4.229106, 13.331775], [1.716116, 1.793643, 18.091897], [10.855868, 3.823196, 16.927816], [10.855868, 3.823196, 14.495856], [1.716116, 1.793643, 13.331775], [5.231405, 3.011375, 18.091897], [4.528347, 5.040928, 16.927816], [4.528347, 5.040928, 14.495856], [5.231405, 3.011375, 13.331775], [8.043636, 0.575911, 18.091897], [7.340579, 2.605464, 16.927816], [7.340579, 2.605464, 14.495856], [8.043636, 0.575911, 13.331775], [9.449752, 7.882302, 18.091897], [3.825289, 1.387732, 16.927816], [3.825289, 1.387732, 14.495856], [9.449752, 7.882302, 13.331775], [5.934463, 6.66457, 18.091897], [0.31, 0.17, 16.927816], [0.31, 0.17, 14.495856], [5.934463, 6.66457, 13.331775]]}, "relaxed": {"symbols": ["S", "Hf", "Se", "S", "Hf", "Se", "S", "Hf", "Se", "S", "Hf", "Se", "S", "Hf", "Se", "S", "Hf", "Se", "S", "Hf", "Se", "Se", "Ga", "Ga", "Se", "Se", "Ga", "Ga", "Se", "Se", "Ga", "Ga", "Se", "Se", "Ga", "Ga", "Se", "Se", "Ga", "Ga", "Se", "Se", "Ga", "Ga", "Se", "Se", "Ga", "Ga", "Se"], "cell": [[9.84281, 0.0, 0.0], [4.921405, 8.524124, 0.0], [0.0, 0.0, 25.210618]], "positions": [[9.843654, 5.684191, 9.969382], [8.437328, 7.306585, 8.593665], [7.734628, 5.27593, 7.000239], [3.519002, 4.463626, 9.967168], [11.951628, 6.088588, 8.593898], [11.248908, 4.059628, 7.000623], [7.031681, 3.245145, 9.969869], [5.624695, 4.869689, 8.593997], [4.921882, 2.841277, 7.000339], [10.542011, 2.029962, 9.962371], [9.139252, 3.653124, 8.5941], [8.435667, 1.623473, 7.0], [4.21623, 0.815362, 9.968], [2.813029, 2.435924, 8.594193], [2.109566, 0.407089, 7.000029], [12.652903, 8.114605, 9.962569], [6.326781, 1.217976, 8.594848], [10.545072, 7.712329, 7.000108], [6.329698, 6.901532, 9.954331], [-0.000341, 0.000378, 8.592953], [4.218077, 6.493875, 7.000202], [12.261388, 5.447455, 18.210618], [11.560052, 7.475397, 17.033306], [11.558206, 7.475618, 14.605374], [12.260555, 5.449724, 13.427709], [8.747152, 4.229958, 18.209182], [8.038549, 6.259487, 17.03347], [8.043574, 6.257733, 14.606301], [8.746468, 4.228222, 13.427682], [1.717326, 1.79446, 18.210011], [10.858558, 3.824035, 17.033497], [10.856777, 3.824016, 14.604609], [1.721218, 1.791955, 13.4337], [5.230978, 3.010851, 18.209656], [4.524887, 5.040567, 17.034061], [4.525398, 5.039569, 14.606517], [5.230778, 3.011056, 13.426892], [8.043962, 0.575597, 18.209537], [7.34156, 2.606474, 17.034165], [7.34136, 2.607534, 14.605616], [8.045518, 0.580401, 13.434055], [9.449942, 7.880544, 18.20962], [3.826917, 1.382572, 17.033157], [3.82699, 1.38593, 14.606304], [9.449279, 7.879423, 13.429155], [5.933192, 6.664932, 18.209725], [0.312367, 0.173652, 17.033747], [0.310696, 0.172542, 14.608312], [5.930541, 6.663478, 13.440838]]}}, "notes_on_the_results": {"warnings": ["One barrier is too near zero for this method to settle the type of alignment."]}, "run_times": ["r²SCAN+rVV10 relaxation of a free sheet in VASP, on 9×9 k-points, 2 runs (3 to 4 atoms): 320 to 1,118 s each on 16 vCPUs (AMD EPYC).", "r²SCAN and HSE06 bands of a free sheet in VASP, on 12×12 k-points, 2 runs (3 to 4 atoms): 145 to 232 s each on 16 vCPUs (AMD EPYC, Intel Xeon).", "r²SCAN bands of a free sheet with spin–orbit coupling in VASP, on 24×24 k-points, 2 runs (3 to 4 atoms): 278 to 318 s each on 16 vCPUs (AMD EPYC, Intel Xeon).", "r²SCAN+rVV10 search for the stack's spacing in VASP, on 3×3 k-points (49 atoms): 2,848 s on 16 vCPUs (Intel Xeon).", "r²SCAN+rVV10 relaxation of the stack in VASP, on 3×3 k-points (49 atoms): 1,489 s on 16 vCPUs (AMD EPYC).", "r²SCAN+rVV10 energy and dipole of the stack in VASP, on 3×3 k-points (49 atoms): 1,187 s on 16 vCPUs (Intel Xeon).", "r²SCAN+rVV10 energy and dipole of the stack's lower sheet in VASP, on 3×3 k-points (21 atoms): 574 s on 16 vCPUs (Intel Xeon).", "r²SCAN+rVV10 energy and dipole of the stack's upper sheet in VASP, on 3×3 k-points (28 atoms): 874 s on 16 vCPUs (Intel Xeon)."]}